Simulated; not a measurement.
{"formula": "OsBr2F2", "space_group": "Cmmm", "property": "Bader charges", "method": {"name": "r²SCAN+rVV10, with Bader's analysis of the density", "program": "our DFT code", "known_error": "In our tests on over 100 crystals, our DFT code's and VASP's mean charges of an element differed by 0.01 e in the median, and by about 0.3 e at most, in perchlorates, where our DFT code's match a calculation with all the electrons."}, "notes": ["A Bader charge is not an oxidation state: in a salt it's usually smaller, and in an alloy it also counts how the atoms share the space.", "Our own script averages the atoms' charges, and gives any maximum of the density on a bond between two like atoms of a non-metal or metalloid to those atoms.", "The values leave out spin–orbit coupling.", "The remaining notes are on the crystal's structure and ground state.", "Without a U, the gap in r²SCAN+rVV10 of a compound with moments on an open d shell can be several times too narrow.", "The magnetic orders were compared without spin–orbit coupling, which is strong on Os, and can change which is lowest.", "r²SCAN+rVV10 can choose the wrong magnetic order, or give one to a crystal that really has none."], "caution": "The crystal's structure or ground state is in some doubt; see the notes after the results.", "values": {"mean_charges_e": {"Os": 1.6, "Br": -0.17, "F": -0.63}, "mean_basin_volumes_Å3": {"Os": 14.2, "Br": 27.2, "F": 14.7}}, "structure": {"cell": {"a": 7.464, "b": 7.078, "c": 3.713}, "sites": [["Os", "2a", 0, 0, 0], ["Br", "4j", 0, 0.2361, 0.5], ["F", "4g", 0.2537, 0, 0]], "relaxed_in": "r²SCAN+rVV10", "starting_structure": "a calculated one, made by putting other elements into a structure from the Materials Project or the Crystallography Open Database and relaxing it with the learned potential PET-OMat"}, "ground_state": {"method": "r²SCAN+rVV10", "program": "our DFT code", "energy_above_hull_meV_per_atom": 0, "magnetic_order": "antiferromagnetic"}, "notes_on_the_results": {"notes": ["The remaining notes are on the crystal's structure and ground state.", "By the formula's charges, its Os has four 5d electrons, and in an octahedron spin–orbit coupling usually leaves such an ion with no moment (J = 0). So the real crystal may well have no moments on Os, and no order of them. In our tests K₂OsBr₆ and Ba₂YIrO₆ kept their moments even with the coupling, though both are really non-magnetic (Warzanowski et al., doi:10.1103/PhysRevB.108.125120, 2023; and Hammerath et al., arXiv:1707.06027, 2017)."]}, "run_times": {"this_property": ["Our DFT code, r²SCAN+rVV10 single point with Bader charges (10 atoms, 192 k-points, spin-polarised): 16 s on 16 vCPUs (Intel Xeon)."]}}